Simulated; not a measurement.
{"material": "amorphous La₀.₉Si₀.₁O₁.₅₅ on 4H-SiC", "family": "amorphous insulators on GaN and silicon carbide", "design": {"channel": "4H-SiC", "host": "La", "guest": "Si", "share": 0.1, "nitrogen": 0}, "what": "one periodic stack of amorphous La₀.₉Si₀.₁O₁.₅₅ and 4H-SiC(0001), with two interfaces", "formula": "La30C120H24O63Si123", "method": "Quenched from the melt with the learned potential PET-MAD, and partly relaxed in r²SCAN with the channel's inner planes held. The barriers use this stack's line-up, HSE06 edges for the channel, and dielectric-dependent PBE0 edges for the vibrating glass. The channel is two mirrored halves, whose backs are capped with hydrogen and face each other across a gap.", "check_against_measurements": {"summary": "Barriers for holes were compared with 18 photoemission values from three groups, mostly of simple oxides on GaN. A change of insulator within one group's values was 0.63 eV off, against 1.03 eV for predicting no change, but among the metal oxides alone it was hardly better than predicting no change. Barriers for electrons failed the same check (1.6 eV off, no better than no change), and oxynitrides, the interface's own dipole and the other properties are unchecked.", "properties": {"barrier for holes": {"bar": "missed, with an error in a change of 0.63 eV, where 0.5 was allowed and predicting no change gives 1.03", "least_change_taken_as_resolved": "0.65 eV"}}, "failed": {"barrier for electrons": "an error in a change of 1.63 eV, against a bar of 0.50 and 1.60 for predicting no change"}}, "known_limit": "Against 12 measured cases on GaN and SiC, ten of this method's conduction edges were within about 0.8 eV, as often high as low. MgO's was about 3 eV too low, and that of an oxide of Al and Ti 1.5 eV too high. So a change in the barrier for electrons between insulators was no better than predicting none.", "caveats": ["By our own rule, a cell is partly crystallised if its cations' strongest Bragg peak is over half a perfect crystal's. Glassy ones have 0.15 to 0.4 of it, and some lie between.", "The hybrid's gaps of these glasses can miss those of real films by about 2 eV either way. Silica's is 9.9 eV against a measured 8.9 (Afanas'ev and Stesmans, 2000), and MgO's barriers on GaN are 2.3 eV for holes and 0.1 for electrons, against a measured 1.2 and 2.8 (Supardan and colleagues, 2019)."], "quench_ps": 13.8, "partly_crystallised": false, "strongest_bragg_peak_of_the_cations": 0.329, "barriers_ev": {"electrons": 0.072, "holes": 2.225}, "r2scan_gap_at_one_k_point_ev": 2.02, "largest_force_left_ev_angstrom": 0.052, "structure_from_learned_potential": {"lattice_angstrom": [[9.228, 5.328, 0.0], [-9.228, 5.328, 0.0], [0.0, 0.0, 45.985]], "sites_fractional": [["Si", 0.9985, 0.5038, 0.5968], ["Si", 0.1669, 0.8373, 0.5992], ["Si", 0.0034, 0.0072, 0.5954], ["Si", 0.1674, 0.3391, 0.5928], ["Si", 0.3351, 0.6683, 0.5971], ["Si", 0.3332, 0.171, 0.5945], ["Si", 0.4984, 0.4972, 0.5948], ["Si", 0.6733, 0.8421, 0.5956], ["Si", 0.5063, 0.0019, 0.5973], ["Si", 0.6627, 0.3284, 0.5952], ["Si", 0.829, 0.6644, 0.5964], ["Si", 0.8382, 0.1738, 0.5946], ["C", 0.1679, 0.6712, 0.5839], ["C", 0.3356, 0.0025, 0.5842], ["C", 0.1674, 0.1702, 0.5809], ["C", 0.3346, 0.5034, 0.5815], ["C", 0.5017, 0.8345, 0.5829], ["C", 0.4991, 0.3327, 0.5811], ["C", 0.6658, 0.669, 0.5825], ["C", 0.8386, 0.006, 0.5817], ["C", 0.6681, 0.166, 0.5815], ["C", 0.8309, 0.4996, 0.5825], ["C", 0.9993, 0.8356, 0.584], ["C", 0.0023, 0.3405, 0.5813], ["Si", 0.1669, 0.6678, 0.5421], ["Si", 0.3338, 1.0, 0.542], ["Si", 0.1666, 0.1669, 0.5403], ["Si", 0.3337, 0.5011, 0.5408], ["Si", 0.5, 0.8334, 0.5416], ["Si", 0.4998, 0.333, 0.5406], ["Si", 0.6665, 0.6671, 0.5414], ["Si", 0.8342, 0.0007, 0.5408], ["Si", 0.6665, 0.1661, 0.541], ["Si", 0.833, 0.4999, 0.5414], ["Si", 0.9999, 0.8335, 0.5419], ["Si", 0.0002, 0.335, 0.5407], ["C", 0.1667, 0.5, 0.5276], ["C", 0.3333, 0.8333, 0.5276], ["C", 0.1667, 1.0, 0.5276], ["C", 0.3333, 0.3333, 0.5276], ["C", 0.5, 0.6667, 0.5276], ["C", 0.5, 0.1667, 0.5276], ["C", 0.6667, 0.5, 0.5276], ["C", 0.8333, 0.8333, 0.5276], ["C", 0.6667, 1.0, 0.5276], ["C", 0.8333, 0.3333, 0.5276], ["C", 0.0, 0.6667, 0.5276], ["C", 0.0, 0.1667, 0.5276], ["Si", 0.1667, 0.5, 0.4864], ["Si", 0.3333, 0.8333, 0.4864], ["Si", 0.1667, 1.0, 0.4864], ["Si", 0.3333, 0.3333, 0.4864], ["Si", 0.5, 0.6667, 0.4864], ["Si", 0.5, 0.1667, 0.4864], ["Si", 0.6667, 0.5, 0.4864], ["Si", 0.8333, 0.8333, 0.4864], ["Si", 0.6667, 1.0, 0.4864], ["Si", 0.8333, 0.3333, 0.4864], ["Si", 0.0, 0.6667, 0.4864], ["Si", 0.0, 0.1667, 0.4864], ["C", 0.1667, 0.6667, 0.4727], ["C", 0.3333, 0.0, 0.4727], ["C", 0.1667, 0.1667, 0.4727], ["C", 0.3333, 0.5, 0.4727], ["C", 0.5, 0.8333, 0.4727], ["C", 0.5, 0.3333, 0.4727], ["C", 0.6667, 0.6667, 0.4727], ["C", 0.8333, 0.0, 0.4727], ["C", 0.6667, 0.1667, 0.4727], ["C", 0.8333, 0.5, 0.4727], ["C", 0.0, 0.8333, 0.4727], ["C", 0.0, 0.3333, 0.4727], ["Si", 0.1667, 0.6667, 0.4317], ["Si", 0.3333, 0.0, 0.4317], ["Si", 0.1667, 0.1667, 0.4317], ["Si", 0.3333, 0.5, 0.4317], ["Si", 0.5, 0.8333, 0.4317], ["Si", 0.5, 0.3333, 0.4317], ["Si", 0.6667, 0.6667, 0.4317], ["Si", 0.8333, 0.0, 0.4317], ["Si", 0.6667, 0.1667, 0.4317], ["Si", 0.8333, 0.5, 0.4317], ["Si", 0.0, 0.8333, 0.4317], ["Si", 0.0, 0.3333, 0.4317], ["C", 1.0, 0.5, 0.4181], ["C", 0.1667, 0.8333, 0.4181], ["C", 0.0, 0.0, 0.4181], ["C", 0.1667, 0.3333, 0.4181], ["C", 0.3333, 0.6667, 0.4181], ["C", 0.3333, 0.1667, 0.4181], ["C", 0.5, 0.5, 0.4181], ["C", 0.6667, 0.8333, 0.4181], ["C", 0.5, 1.0, 0.4181], ["C", 0.6667, 0.3333, 0.4181], ["C", 0.8333, 0.6667, 0.4181], ["C", 0.8333, 0.1667, 0.4181], ["Si", 1.0, 0.5, 0.3769], ["Si", 0.1667, 0.8333, 0.3769], ["Si", 0.0, 0.0, 0.3769], ["Si", 0.1667, 0.3333, 0.3769], ["Si", 0.3333, 0.6667, 0.3769], ["Si", 0.3333, 0.1667, 0.3769], ["Si", 0.5, 0.5, 0.3769], ["Si", 0.6667, 0.8333, 0.3769], ["Si", 0.5, 1.0, 0.3769], ["Si", 0.6667, 0.3333, 0.3769], ["Si", 0.8333, 0.6667, 0.3769], ["Si", 0.8333, 0.1667, 0.3769], ["C", 0.1667, 0.6667, 0.3632], ["C", 0.3333, 0.0, 0.3632], ["C", 0.1667, 0.1667, 0.3632], ["C", 0.3333, 0.5, 0.3632], ["C", 0.5, 0.8333, 0.3632], ["C", 0.5, 0.3333, 0.3632], ["C", 0.6667, 0.6667, 0.3632], ["C", 0.8333, 0.0, 0.3632], ["C", 0.6667, 0.1667, 0.3632], ["C", 0.8333, 0.5, 0.3632], ["C", 0.0, 0.8333, 0.3632], ["C", 0.0, 0.3333, 0.3632], ["H", 0.1667, 0.6667, 0.3399], ["H", 0.3333, 0.0, 0.3399], ["H", 0.1667, 0.1667, 0.3399], ["H", 0.3333, 0.5, 0.3399], ["H", 0.5, 0.8333, 0.3399], ["H", 0.5, 0.3333, 0.3399], ["H", 0.6667, 0.6667, 0.3399], ["H", 0.8333, 0.0, 0.3399], ["H", 0.6667, 0.1667, 0.3399], ["H", 0.8333, 0.5, 0.3399], ["H", 0.0, 0.8333, 0.3399], ["H", 0.0, 0.3333, 0.3399], ["Si", 0.0021, 0.504, 0.9984], ["Si", 0.1634, 0.8377, 0.9992], ["Si", 0.9913, 0.9981, 0.0001], ["Si", 0.1629, 0.3309, 0.9972], ["Si", 0.3336, 0.6657, 0.9995], ["Si", 0.3296, 0.165, 0.9992], ["Si", 0.5016, 0.4996, 0.0022], ["Si", 0.6626, 0.8284, 0.0011], ["Si", 0.496, 0.9975, 0.9974], ["Si", 0.6673, 0.3359, 0.0012], ["Si", 0.8334, 0.6681, 0.0015], ["Si", 0.8295, 0.1638, 0.0006], ["C", 0.1673, 0.6697, 0.0126], ["C", 0.3326, 0.0005, 0.0129], ["C", 0.163, 0.166, 0.0126], ["C", 0.3315, 0.4971, 0.0125], ["C", 0.4974, 0.8334, 0.0133], ["C", 0.4981, 0.3311, 0.014], ["C", 0.6663, 0.6649, 0.0152], ["C", 0.8276, 0.998, 0.0146], ["C", 0.6624, 0.1658, 0.0126], ["C", 0.8348, 0.501, 0.0138], ["C", 0.9974, 0.8341, 0.0138], ["C", 0.9991, 0.3341, 0.0123], ["Si", 0.1669, 0.6674, 0.0542], ["Si", 0.3334, 0.9999, 0.0542], ["Si", 0.1659, 0.1668, 0.0541], ["Si", 0.3325, 0.4991, 0.0544], ["Si", 0.4992, 0.8338, 0.0545], ["Si", 0.4994, 0.3325, 0.0551], ["Si", 0.6668, 0.6665, 0.0556], ["Si", 0.8325, 0.9998, 0.0551], ["Si", 0.6654, 0.1661, 0.0544], ["Si", 0.834, 0.5001, 0.0549], ["Si", 0.9998, 0.8336, 0.0549], ["Si", 0.0003, 0.3336, 0.0541], ["C", 0.1667, 0.5, 0.0683], ["C", 0.3333, 0.8333, 0.0683], ["C", 0.1667, 1.0, 0.0683], ["C", 0.3333, 0.3333, 0.0683], ["C", 0.5, 0.6667, 0.0683], ["C", 0.5, 0.1667, 0.0683], ["C", 0.6667, 0.5, 0.0683], ["C", 0.8333, 0.8333, 0.0683], ["C", 0.6667, 1.0, 0.0683], ["C", 0.8333, 0.3333, 0.0683], ["C", 0.0, 0.6667, 0.0683], ["C", 0.0, 0.1667, 0.0683], ["Si", 0.1667, 0.5, 0.1095], ["Si", 0.3333, 0.8333, 0.1095], ["Si", 0.1667, 1.0, 0.1095], ["Si", 0.3333, 0.3333, 0.1095], ["Si", 0.5, 0.6667, 0.1095], ["Si", 0.5, 0.1667, 0.1095], ["Si", 0.6667, 0.5, 0.1095], ["Si", 0.8333, 0.8333, 0.1095], ["Si", 0.6667, 1.0, 0.1095], ["Si", 0.8333, 0.3333, 0.1095], ["Si", 0.0, 0.6667, 0.1095], ["Si", 0.0, 0.1667, 0.1095], ["C", 0.1667, 0.6667, 0.1232], ["C", 0.3333, 0.0, 0.1232], ["C", 0.1667, 0.1667, 0.1232], ["C", 0.3333, 0.5, 0.1232], ["C", 0.5, 0.8333, 0.1232], ["C", 0.5, 0.3333, 0.1232], ["C", 0.6667, 0.6667, 0.1232], ["C", 0.8333, 0.0, 0.1232], ["C", 0.6667, 0.1667, 0.1232], ["C", 0.8333, 0.5, 0.1232], ["C", 0.0, 0.8333, 0.1232], ["C", 0.0, 0.3333, 0.1232], ["Si", 0.1667, 0.6667, 0.1643], ["Si", 0.3333, 0.0, 0.1643], ["Si", 0.1667, 0.1667, 0.1643], ["Si", 0.3333, 0.5, 0.1643], ["Si", 0.5, 0.8333, 0.1643], ["Si", 0.5, 0.3333, 0.1643], ["Si", 0.6667, 0.6667, 0.1643], ["Si", 0.8333, 0.0, 0.1643], ["Si", 0.6667, 0.1667, 0.1643], ["Si", 0.8333, 0.5, 0.1643], ["Si", 0.0, 0.8333, 0.1643], ["Si", 0.0, 0.3333, 0.1643], ["C", 1.0, 0.5, 0.1778], ["C", 0.1667, 0.8333, 0.1778], ["C", 0.0, 0.0, 0.1778], ["C", 0.1667, 0.3333, 0.1778], ["C", 0.3333, 0.6667, 0.1778], ["C", 0.3333, 0.1667, 0.1778], ["C", 0.5, 0.5, 0.1778], ["C", 0.6667, 0.8333, 0.1778], ["C", 0.5, 1.0, 0.1778], ["C", 0.6667, 0.3333, 0.1778], ["C", 0.8333, 0.6667, 0.1778], ["C", 0.8333, 0.1667, 0.1778], ["Si", 1.0, 0.5, 0.219], ["Si", 0.1667, 0.8333, 0.219], ["Si", 0.0, 0.0, 0.219], ["Si", 0.1667, 0.3333, 0.219], ["Si", 0.3333, 0.6667, 0.219], ["Si", 0.3333, 0.1667, 0.219], ["Si", 0.5, 0.5, 0.219], ["Si", 0.6667, 0.8333, 0.219], ["Si", 0.5, 1.0, 0.219], ["Si", 0.6667, 0.3333, 0.219], ["Si", 0.8333, 0.6667, 0.219], ["Si", 0.8333, 0.1667, 0.219], ["C", 0.1667, 0.6667, 0.2327], ["C", 0.3333, 0.0, 0.2327], ["C", 0.1667, 0.1667, 0.2327], ["C", 0.3333, 0.5, 0.2327], ["C", 0.5, 0.8333, 0.2327], ["C", 0.5, 0.3333, 0.2327], ["C", 0.6667, 0.6667, 0.2327], ["C", 0.8333, 0.0, 0.2327], ["C", 0.6667, 0.1667, 0.2327], ["C", 0.8333, 0.5, 0.2327], ["C", 0.0, 0.8333, 0.2327], ["C", 0.0, 0.3333, 0.2327], ["H", 0.1667, 0.6667, 0.256], ["H", 0.3333, 0.0, 0.256], ["H", 0.1667, 0.1667, 0.256], ["H", 0.3333, 0.5, 0.256], ["H", 0.5, 0.8333, 0.256], ["H", 0.5, 0.3333, 0.256], ["H", 0.6667, 0.6667, 0.256], ["H", 0.8333, 0.0, 0.256], ["H", 0.6667, 0.1667, 0.256], ["H", 0.8333, 0.5, 0.256], ["H", 0.0, 0.8333, 0.256], ["H", 0.0, 0.3333, 0.256], ["La", 0.95, 0.3247, 0.9306], ["O", 0.5194, 0.0006, 0.6327], ["La", 0.3586, 0.4949, 0.9278], ["O", 0.938, 0.104, 0.9053], ["La", 0.9552, 0.823, 0.6672], ["O", 0.1607, 0.3327, 0.961], ["La", 0.5607, 0.6623, 0.6587], ["O", 0.6953, 0.8646, 0.6308], ["O", 0.3253, 0.7448, 0.8555], ["La", 0.5588, 0.3191, 0.7877], ["O", 0.2838, 0.2387, 0.7464], ["O", 0.615, 0.8494, 0.8555], ["La", 0.7685, 0.592, 0.8699], ["O", 0.1015, 0.5087, 0.8049], ["La", 0.9039, 0.9942, 0.8592], ["O", 0.8869, 0.3036, 0.691], ["O", 0.6905, 0.5176, 0.8131], ["La", 0.6774, 0.7356, 0.7994], ["O", 0.4364, 0.6374, 0.8079], ["O", 0.297, 0.6971, 0.756], ["O", 0.6416, 0.3054, 0.6298], ["La", 0.2387, 0.7493, 0.9324], ["O", 0.0489, 0.6214, 0.7013], ["La", 0.1496, 0.8567, 0.8625], ["O", 0.1562, 0.8504, 0.9639], ["O", 0.6561, 0.5, 0.9177], ["O", 0.8853, 0.7759, 0.8315], ["La", 0.1953, 0.8253, 0.7295], ["La", 0.951, 0.6151, 0.803], ["O", 0.846, 0.9487, 0.6911], ["O", 0.3338, 0.2911, 0.8071], ["O", 0.1669, 0.3294, 0.6292], ["La", 0.3652, 0.3079, 0.8587], ["O", 0.6858, 0.5865, 0.6888], ["O", 0.8749, 0.2251, 0.8427], ["O", 0.8178, 0.6554, 0.6319], ["O", 0.19, 0.2301, 0.6786], ["La", 0.9549, 0.4167, 0.734], ["O", 0.298, 0.9718, 0.9032], ["O", 0.6708, 0.3624, 0.9643], ["O", 0.8179, 0.6531, 0.9652], ["O", 0.6532, 0.8078, 0.9664], ["Si", 0.4587, 0.7305, 0.871], ["O", 0.9935, 0.5025, 0.6323], ["La", 0.4893, 0.1837, 0.9272], ["La", 0.449, 0.394, 0.7116], ["O", 0.8529, 0.1858, 0.6295], ["O", 0.331, 0.1679, 0.9637], ["O", 0.4187, 0.5589, 0.8702], ["O", 0.3172, 0.274, 0.9074], ["O", 0.8189, 0.1549, 0.9652], ["La", 0.1555, 0.5132, 0.6665], ["O", 0.0091, 0.2538, 0.7547], ["La", 0.6929, 0.9595, 0.9317], ["La", 0.1083, 0.4698, 0.8534], ["Si", 0.1737, 0.1944, 0.6446], ["O", 0.1811, 0.8493, 0.8083], ["O", 0.9702, 0.9912, 0.9653], ["O", 0.4238, 0.9007, 0.7034], ["O", 0.569, 0.117, 0.8086], ["O", 0.0292, 0.0401, 0.6325], ["O", 0.1529, 0.5066, 0.9048], ["O", 0.7957, 0.3846, 0.7701], ["La", 0.0561, 0.0918, 0.7232], ["O", 0.3367, 0.6545, 0.6327], ["La", 0.763, 0.4363, 0.6673], ["O", 0.495, 0.9954, 0.9612], ["O", 0.0077, 0.5141, 0.9628], ["O", 0.6212, 0.9017, 0.7733], ["O", 0.1526, 0.0733, 0.8496], ["O", 0.693, 0.1716, 0.9082], ["O", 0.5188, 0.5554, 0.7551], ["La", 0.3923, 0.8244, 0.803], ["O", 0.1633, 0.8496, 0.6346], ["O", 0.4668, 0.7696, 0.9057], ["O", 0.9521, 0.8267, 0.8897], ["La", 0.5059, 0.7667, 0.7303], ["O", 0.1618, 0.9599, 0.6944], ["Si", 0.6777, 0.5144, 0.9521], ["La", 0.2813, 0.4466, 0.7783], ["La", 0.6443, 0.1427, 0.8595], ["O", 0.9728, 0.5817, 0.8542], ["O", 0.5463, 0.2616, 0.6913], ["La", 0.3855, 0.0447, 0.667], ["O", 0.4902, 0.4802, 0.6297], ["O", 0.3091, 0.1785, 0.6309], ["O", 0.9004, 0.0111, 0.8053], ["O", 0.5789, 0.315, 0.8641], ["O", 0.3366, 0.6573, 0.9638], ["O", 0.046, 0.9029, 0.7535], ["La", 0.13, 0.0397, 0.7963], ["La", 0.7423, 0.0678, 0.6673], ["O", 0.5265, 0.501, 0.9657], ["La", 0.1139, 0.0459, 0.9283], ["La", 0.8075, 0.1492, 0.7907], ["O", 0.3743, 0.5669, 0.6955]]}, "structure_after_r2scan": {"lattice_angstrom": [[9.228, 5.328, 0.0], [-9.228, 5.328, 0.0], [0.0, 0.0, 45.985]], "sites_fractional": [["Si", 0.0012, 0.5027, 0.5973], ["Si", 0.1678, 0.8364, 0.5992], ["Si", 0.0022, 0.0051, 0.5952], ["Si", 0.1669, 0.3367, 0.5927], ["Si", 0.3369, 0.6675, 0.597], ["Si", 0.3332, 0.1694, 0.5943], ["Si", 0.4964, 0.4941, 0.5945], ["Si", 0.6726, 0.8408, 0.5955], ["Si", 0.5065, 0.0007, 0.597], ["Si", 0.661, 0.3267, 0.595], ["Si", 0.8295, 0.6633, 0.5964], ["Si", 0.8369, 0.1728, 0.5948], ["C", 0.169, 0.6704, 0.5841], ["C", 0.3358, 0.0016, 0.5841], ["C", 0.167, 0.1684, 0.5809], ["C", 0.3337, 0.5015, 0.5814], ["C", 0.502, 0.8338, 0.5827], ["C", 0.4985, 0.3314, 0.5808], ["C", 0.6653, 0.6674, 0.5828], ["C", 0.8379, 0.005, 0.5818], ["C", 0.6678, 0.1655, 0.5813], ["C", 0.832, 0.4983, 0.5831], ["C", 0.9995, 0.8344, 0.5841], ["C", 0.0022, 0.3387, 0.5815], ["Si", 0.1672, 0.6676, 0.5422], ["Si", 0.334, 0.9999, 0.542], ["Si", 0.1665, 0.1666, 0.5403], ["Si", 0.3334, 0.5008, 0.5408], ["Si", 0.5, 0.8332, 0.5415], ["Si", 0.4996, 0.3326, 0.5405], ["Si", 0.6662, 0.6668, 0.5414], ["Si", 0.8341, 0.0007, 0.5409], ["Si", 0.6666, 0.166, 0.541], ["Si", 0.8333, 0.4995, 0.5417], ["Si", 0.9999, 0.8333, 0.5419], ["Si", 0.0002, 0.3348, 0.5408], ["C", 0.1667, 0.5, 0.5276], ["C", 0.3333, 0.8333, 0.5276], ["C", 0.1667, 1.0, 0.5276], ["C", 0.3333, 0.3333, 0.5276], ["C", 0.5, 0.6667, 0.5276], ["C", 0.5, 0.1667, 0.5276], ["C", 0.6667, 0.5, 0.5276], ["C", 0.8333, 0.8333, 0.5276], ["C", 0.6667, 1.0, 0.5276], ["C", 0.8333, 0.3333, 0.5276], ["C", 0.0, 0.6667, 0.5276], ["C", 0.0, 0.1667, 0.5276], ["Si", 0.1667, 0.5, 0.4864], ["Si", 0.3333, 0.8333, 0.4864], ["Si", 0.1667, 1.0, 0.4864], ["Si", 0.3333, 0.3333, 0.4864], ["Si", 0.5, 0.6667, 0.4864], ["Si", 0.5, 0.1667, 0.4864], ["Si", 0.6667, 0.5, 0.4864], ["Si", 0.8333, 0.8333, 0.4864], ["Si", 0.6667, 1.0, 0.4864], ["Si", 0.8333, 0.3333, 0.4864], ["Si", 0.0, 0.6667, 0.4864], ["Si", 0.0, 0.1667, 0.4864], ["C", 0.1667, 0.6667, 0.4727], ["C", 0.3333, 0.0, 0.4727], ["C", 0.1667, 0.1667, 0.4727], ["C", 0.3333, 0.5, 0.4727], ["C", 0.5, 0.8333, 0.4727], ["C", 0.5, 0.3333, 0.4727], ["C", 0.6667, 0.6667, 0.4727], ["C", 0.8333, 0.0, 0.4727], ["C", 0.6667, 0.1667, 0.4727], ["C", 0.8333, 0.5, 0.4727], ["C", 0.0, 0.8333, 0.4727], ["C", 0.0, 0.3333, 0.4727], ["Si", 0.1667, 0.6667, 0.4317], ["Si", 0.3333, 0.0, 0.4317], ["Si", 0.1667, 0.1667, 0.4317], ["Si", 0.3333, 0.5, 0.4317], ["Si", 0.5, 0.8333, 0.4317], ["Si", 0.5, 0.3333, 0.4317], ["Si", 0.6667, 0.6667, 0.4317], ["Si", 0.8333, 0.0, 0.4317], ["Si", 0.6667, 0.1667, 0.4317], ["Si", 0.8333, 0.5, 0.4317], ["Si", 0.0, 0.8333, 0.4317], ["Si", 0.0, 0.3333, 0.4317], ["C", 1.0, 0.5, 0.4181], ["C", 0.1667, 0.8333, 0.4181], ["C", 0.0, 0.0, 0.4181], ["C", 0.1667, 0.3333, 0.4181], ["C", 0.3333, 0.6667, 0.4181], ["C", 0.3333, 0.1667, 0.4181], ["C", 0.5, 0.5, 0.4181], ["C", 0.6667, 0.8333, 0.4181], ["C", 0.5, 1.0, 0.4181], ["C", 0.6667, 0.3333, 0.4181], ["C", 0.8333, 0.6667, 0.4181], ["C", 0.8333, 0.1667, 0.4181], ["Si", 1.0, 0.5, 0.3769], ["Si", 0.1667, 0.8333, 0.3769], ["Si", 0.0, 0.0, 0.3769], ["Si", 0.1667, 0.3333, 0.3769], ["Si", 0.3333, 0.6667, 0.3769], ["Si", 0.3333, 0.1667, 0.3769], ["Si", 0.5, 0.5, 0.3769], ["Si", 0.6667, 0.8333, 0.3769], ["Si", 0.5, 1.0, 0.3769], ["Si", 0.6667, 0.3333, 0.3769], ["Si", 0.8333, 0.6667, 0.3769], ["Si", 0.8333, 0.1667, 0.3769], ["C", 0.1667, 0.6667, 0.3632], ["C", 0.3333, 0.0, 0.3632], ["C", 0.1667, 0.1667, 0.3632], ["C", 0.3333, 0.5, 0.3632], ["C", 0.5, 0.8333, 0.3632], ["C", 0.5, 0.3333, 0.3632], ["C", 0.6667, 0.6667, 0.3632], ["C", 0.8333, 0.0, 0.3632], ["C", 0.6667, 0.1667, 0.3632], ["C", 0.8333, 0.5, 0.3632], ["C", 0.0, 0.8333, 0.3632], ["C", 0.0, 0.3333, 0.3632], ["H", 0.1667, 0.6667, 0.3399], ["H", 0.3333, 0.0, 0.3399], ["H", 0.1667, 0.1667, 0.3399], ["H", 0.3333, 0.5, 0.3399], ["H", 0.5, 0.8333, 0.3399], ["H", 0.5, 0.3333, 0.3399], ["H", 0.6667, 0.6667, 0.3399], ["H", 0.8333, 0.0, 0.3399], ["H", 0.6667, 0.1667, 0.3399], ["H", 0.8333, 0.5, 0.3399], ["H", 0.0, 0.8333, 0.3399], ["H", 0.0, 0.3333, 0.3399], ["Si", 0.0026, 0.5027, 0.9987], ["Si", 0.1644, 0.8364, 0.9996], ["Si", 0.9927, 0.9972, 0.0002], ["Si", 0.1651, 0.3299, 0.9978], ["Si", 0.3349, 0.6643, 0.0001], ["Si", 0.3311, 0.1637, 0.9998], ["Si", 0.5044, 0.499, 0.0022], ["Si", 0.6637, 0.8276, 0.0015], ["Si", 0.4973, 0.9962, 0.9983], ["Si", 0.6688, 0.3352, 0.0018], ["Si", 0.8343, 0.6669, 0.0016], ["Si", 0.8303, 0.1624, 0.0008], ["C", 0.1681, 0.6684, 0.0128], ["C", 0.3333, 0.9991, 0.0133], ["C", 0.1642, 0.1647, 0.0128], ["C", 0.3337, 0.4962, 0.0128], ["C", 0.4986, 0.8322, 0.0137], ["C", 0.4994, 0.3305, 0.0142], ["C", 0.6677, 0.6644, 0.0153], ["C", 0.8291, 0.9972, 0.0147], ["C", 0.6639, 0.1653, 0.0129], ["C", 0.8359, 0.5004, 0.0141], ["C", 0.9982, 0.8331, 0.0139], ["C", 0.0001, 0.3329, 0.0125], ["Si", 0.167, 0.6673, 0.0542], ["Si", 0.3335, 0.9995, 0.0544], ["Si", 0.166, 0.1664, 0.0542], ["Si", 0.3331, 0.4988, 0.0545], ["Si", 0.4994, 0.8336, 0.0546], ["Si", 0.4995, 0.3323, 0.0551], ["Si", 0.667, 0.6664, 0.0556], ["Si", 0.8326, 0.9995, 0.0551], ["Si", 0.6656, 0.1661, 0.0545], ["Si", 0.8343, 0.5001, 0.055], ["Si", 0.9997, 0.8333, 0.0548], ["Si", 0.0003, 0.3333, 0.0541], ["C", 0.1667, 0.5, 0.0683], ["C", 0.3333, 0.8333, 0.0683], ["C", 0.1667, 1.0, 0.0683], ["C", 0.3333, 0.3333, 0.0683], ["C", 0.5, 0.6667, 0.0683], ["C", 0.5, 0.1667, 0.0683], ["C", 0.6667, 0.5, 0.0683], ["C", 0.8333, 0.8333, 0.0683], ["C", 0.6667, 1.0, 0.0683], ["C", 0.8333, 0.3333, 0.0683], ["C", 0.0, 0.6667, 0.0683], ["C", 0.0, 0.1667, 0.0683], ["Si", 0.1667, 0.5, 0.1095], ["Si", 0.3333, 0.8333, 0.1095], ["Si", 0.1667, 1.0, 0.1095], ["Si", 0.3333, 0.3333, 0.1095], ["Si", 0.5, 0.6667, 0.1095], ["Si", 0.5, 0.1667, 0.1095], ["Si", 0.6667, 0.5, 0.1095], ["Si", 0.8333, 0.8333, 0.1095], ["Si", 0.6667, 1.0, 0.1095], ["Si", 0.8333, 0.3333, 0.1095], ["Si", 0.0, 0.6667, 0.1095], ["Si", 0.0, 0.1667, 0.1095], ["C", 0.1667, 0.6667, 0.1232], ["C", 0.3333, 0.0, 0.1232], ["C", 0.1667, 0.1667, 0.1232], ["C", 0.3333, 0.5, 0.1232], ["C", 0.5, 0.8333, 0.1232], ["C", 0.5, 0.3333, 0.1232], ["C", 0.6667, 0.6667, 0.1232], ["C", 0.8333, 0.0, 0.1232], ["C", 0.6667, 0.1667, 0.1232], ["C", 0.8333, 0.5, 0.1232], ["C", 0.0, 0.8333, 0.1232], ["C", 0.0, 0.3333, 0.1232], ["Si", 0.1667, 0.6667, 0.1643], ["Si", 0.3333, 0.0, 0.1643], ["Si", 0.1667, 0.1667, 0.1643], ["Si", 0.3333, 0.5, 0.1643], ["Si", 0.5, 0.8333, 0.1643], ["Si", 0.5, 0.3333, 0.1643], ["Si", 0.6667, 0.6667, 0.1643], ["Si", 0.8333, 0.0, 0.1643], ["Si", 0.6667, 0.1667, 0.1643], ["Si", 0.8333, 0.5, 0.1643], ["Si", 0.0, 0.8333, 0.1643], ["Si", 0.0, 0.3333, 0.1643], ["C", 1.0, 0.5, 0.1778], ["C", 0.1667, 0.8333, 0.1778], ["C", 0.0, 0.0, 0.1778], ["C", 0.1667, 0.3333, 0.1778], ["C", 0.3333, 0.6667, 0.1778], ["C", 0.3333, 0.1667, 0.1778], ["C", 0.5, 0.5, 0.1778], ["C", 0.6667, 0.8333, 0.1778], ["C", 0.5, 1.0, 0.1778], ["C", 0.6667, 0.3333, 0.1778], ["C", 0.8333, 0.6667, 0.1778], ["C", 0.8333, 0.1667, 0.1778], ["Si", 1.0, 0.5, 0.219], ["Si", 0.1667, 0.8333, 0.219], ["Si", 0.0, 0.0, 0.219], ["Si", 0.1667, 0.3333, 0.219], ["Si", 0.3333, 0.6667, 0.219], ["Si", 0.3333, 0.1667, 0.219], ["Si", 0.5, 0.5, 0.219], ["Si", 0.6667, 0.8333, 0.219], ["Si", 0.5, 1.0, 0.219], ["Si", 0.6667, 0.3333, 0.219], ["Si", 0.8333, 0.6667, 0.219], ["Si", 0.8333, 0.1667, 0.219], ["C", 0.1667, 0.6667, 0.2327], ["C", 0.3333, 0.0, 0.2327], ["C", 0.1667, 0.1667, 0.2327], ["C", 0.3333, 0.5, 0.2327], ["C", 0.5, 0.8333, 0.2327], ["C", 0.5, 0.3333, 0.2327], ["C", 0.6667, 0.6667, 0.2327], ["C", 0.8333, 0.0, 0.2327], ["C", 0.6667, 0.1667, 0.2327], ["C", 0.8333, 0.5, 0.2327], ["C", 0.0, 0.8333, 0.2327], ["C", 0.0, 0.3333, 0.2327], ["H", 0.1667, 0.6667, 0.256], ["H", 0.3333, 0.0, 0.256], ["H", 0.1667, 0.1667, 0.256], ["H", 0.3333, 0.5, 0.256], ["H", 0.5, 0.8333, 0.256], ["H", 0.5, 0.3333, 0.256], ["H", 0.6667, 0.6667, 0.256], ["H", 0.8333, 0.0, 0.256], ["H", 0.6667, 0.1667, 0.256], ["H", 0.8333, 0.5, 0.256], ["H", 0.0, 0.8333, 0.256], ["H", 0.0, 0.3333, 0.256], ["La", 0.9609, 0.3227, 0.932], ["O", 0.5203, 0.9984, 0.6324], ["La", 0.3661, 0.4933, 0.929], ["O", 0.9484, 0.0968, 0.9058], ["La", 0.9662, 0.819, 0.6673], ["O", 0.1656, 0.332, 0.9617], ["La", 0.5832, 0.6535, 0.6577], ["O", 0.6948, 0.8614, 0.6309], ["O", 0.3626, 0.7607, 0.8566], ["La", 0.5981, 0.3147, 0.7993], ["O", 0.2973, 0.2457, 0.7465], ["O", 0.6491, 0.859, 0.8641], ["La", 0.8027, 0.6026, 0.8676], ["O", 0.1575, 0.5253, 0.807], ["La", 0.9319, 0.9958, 0.8593], ["O", 0.8834, 0.2884, 0.6901], ["O", 0.7434, 0.54, 0.8146], ["La", 0.7286, 0.7426, 0.7923], ["O", 0.5003, 0.6514, 0.8082], ["O", 0.3435, 0.714, 0.7566], ["O", 0.6341, 0.3021, 0.6295], ["La", 0.2437, 0.7462, 0.9334], ["O", 0.0807, 0.6113, 0.7033], ["La", 0.1817, 0.8625, 0.862], ["O", 0.1581, 0.8477, 0.9642], ["O", 0.6667, 0.4977, 0.9168], ["O", 0.944, 0.7931, 0.8304], ["La", 0.2224, 0.8213, 0.7293], ["La", 0.9994, 0.6242, 0.8028], ["O", 0.8474, 0.9354, 0.6927], ["O", 0.3635, 0.2994, 0.8084], ["O", 0.1665, 0.325, 0.6293], ["La", 0.388, 0.3136, 0.8607], ["O", 0.7162, 0.5843, 0.689], ["O", 0.9065, 0.2243, 0.844], ["O", 0.8178, 0.6539, 0.6321], ["O", 0.1868, 0.2193, 0.6785], ["La", 0.9504, 0.4002, 0.732], ["O", 0.3107, 0.9683, 0.905], ["O", 0.6746, 0.3606, 0.9648], ["O", 0.82, 0.6507, 0.9653], ["O", 0.6549, 0.8065, 0.9667], ["Si", 0.4826, 0.735, 0.8744], ["O", 0.0033, 0.5024, 0.6331], ["La", 0.4984, 0.1737, 0.9297], ["La", 0.4777, 0.3976, 0.713], ["O", 0.8483, 0.1859, 0.6297], ["O", 0.3344, 0.1652, 0.9644], ["O", 0.4332, 0.5608, 0.872], ["O", 0.3293, 0.2715, 0.9082], ["O", 0.8198, 0.1517, 0.9655], ["La", 0.1783, 0.5125, 0.6662], ["O", 0.021, 0.2516, 0.7524], ["La", 0.709, 0.9558, 0.9317], ["La", 0.1357, 0.4679, 0.8551], ["Si", 0.1725, 0.189, 0.6443], ["O", 0.2282, 0.8622, 0.8085], ["O", 0.9734, 0.9908, 0.9653], ["O", 0.4475, 0.9071, 0.7025], ["O", 0.6023, 0.0967, 0.8107], ["O", 0.0269, 0.0362, 0.6326], ["O", 0.1628, 0.5065, 0.9059], ["O", 0.8261, 0.3809, 0.7752], ["La", 0.0723, 0.0865, 0.7238], ["O", 0.3445, 0.6553, 0.6326], ["La", 0.7777, 0.4266, 0.6648], ["O", 0.4964, 0.9931, 0.9622], ["O", 0.0086, 0.5108, 0.9631], ["O", 0.665, 0.91, 0.7708], ["O", 0.1835, 0.0818, 0.8508], ["O", 0.7074, 0.1764, 0.9093], ["O", 0.5547, 0.572, 0.7532], ["La", 0.4338, 0.8263, 0.8033], ["O", 0.1656, 0.8495, 0.6347], ["O", 0.4746, 0.7611, 0.9093], ["O", 0.9754, 0.8232, 0.8896], ["La", 0.5428, 0.7793, 0.7279], ["O", 0.1735, 0.9522, 0.6954], ["Si", 0.6834, 0.5114, 0.9514], ["La", 0.3253, 0.4606, 0.7785], ["La", 0.6748, 0.1329, 0.8611], ["O", 0.0043, 0.5842, 0.8544], ["O", 0.5604, 0.2586, 0.6916], ["La", 0.3943, 0.048, 0.6661], ["O", 0.4837, 0.472, 0.6294], ["O", 0.3083, 0.174, 0.631], ["O", 0.9345, 0.0141, 0.8053], ["O", 0.5973, 0.3041, 0.854], ["O", 0.3377, 0.6537, 0.9647], ["O", 0.0664, 0.8929, 0.7556], ["La", 0.1614, 0.0403, 0.7969], ["La", 0.7435, 0.0546, 0.6668], ["O", 0.5332, 0.4996, 0.9656], ["La", 0.1236, 0.0393, 0.9292], ["La", 0.8392, 0.1499, 0.7906], ["O", 0.4019, 0.5672, 0.6952]]}, "definitions": "The barrier for holes is the channel's valence edge less the insulator's, and that for electrons is the insulator's conduction edge less the channel's. By our own rule, the glass's valence edge passes over one filled level for every 20 anions, which in oxides usually puts it 0.2 to 0.7 eV under the highest, and with nitrogen can put it further. Its conduction edge passes over up to as many empty levels that are spread over fewer than ten atoms.", "run_times": ["r²SCAN and HSE06 on the channel's crystal (8 atoms): 8 s on 16 vCPUs (Intel Xeon).", "melt, quench and vibrations of the glass with PET-MAD, 6 runs (97 atoms): 786 to 857 s each on 4 vCPUs (Intel Xeon).", "r²SCAN relaxation of the glass in the DFT code, 6 runs (97 atoms): 129 to 767 s each on 16 vCPUs (AMD EPYC, Intel Xeon).", "levels of the glass in the DFT code, once with HSE06 and twice with dielectric-dependent PBE0, 6 runs (97 atoms): 252 to 488 s each on 16 vCPUs (AMD EPYC, Intel Xeon).", "melt and quench of the insulator on the channel with PET-MAD, 10 runs (264 atoms): 688 to 2,814 s each on 16 vCPUs (AMD EPYC, Intel Xeon).", "r²SCAN relaxation of the stack in the DFT code, 10 runs (360 atoms): 209 to 677 s each on 16 vCPUs (Intel Xeon)."]}